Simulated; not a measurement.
{"film": "amorphous InGaZnO₄ of low density (5.24 g/cm³)", "defect": "an oxygen vacancy", "method": "Plane-wave PAW DFT in VASP 6.6.1, with the potentials In_d, Ga_d_GW, Zn, O and H, at 450 eV, in a periodic amorphous cell of about 72 metal atoms, made self-consistent at the one k-point (¼, ¼, ¼). Each run begins with a rough one in PBEsol, which in a charged cell gives a BRMIX warning, as it starts from neutral atoms. Every run is a single point at a structure that r²SCAN relaxed in our DFT code, in a cell that a learned potential had quenched. A defect's structure is a minimum from a search about one site. It needn't be the lowest there, nor its charge the stable one. The cell has one defect for about 100 O, and a uniform background cancels any charge. Its O are matched to the perfect film's by the least movement, which also names any vacant site, and a distance from the defect is from the nearest of that site and its H. r²SCAN and LAK are meta-GGAs, and HSE06 is a screened hybrid. A shift is a core electron's binding energy, as XPS sees it, less its element's mean in the perfect cell. An initial-state shift has no hole, and is that of the depth of r²SCAN's 1s level, for the metals too. A shift with the hole comes from the cost in total energy of taking an electron from one atom's O 1s, In 3d, Ga 2p or Zn 2p shell and out of the cell, while the valence electrons relax, without spin, and the atoms and the other core electrons are held. That cost less the 1s level's depth is set against its mean over eight O, or two atoms of that metal, drawn at random from the perfect cell, and the difference is added to the initial-state shift. A defect's cell is aligned with the perfect one on the levels of the half of the atoms that lie furthest from the defect. The atoms described are any hydroxyl's O, the nearest metal to any H on metal and, where electrons are trapped, the nearby metal or pair of metals whose spheres gain most s electrons in r²SCAN. Beside an H, those must also match the metals that hold the electrons in our DFT code. If that leaves no O or no metal, the most changed one is added, which is that within 4 Å whose 1s level the defect moves most, up or down. In, Ga and Zn count as bonded to O within 2.65, 2.35 and 2.5 Å, and to H within 2.45, 2.2 and 2.25, and H to O within 1.3.", "film's_making": "The film is modelled by 8 cubic, periodic and stoichiometric cells of 168 atoms, with no surface and no hydrogen of their own. A learned potential cooled each from a melt, at 10 K/ps from 1,900 to 700 K, in a swollen box that it then released, which left it less dense, with wider voids. r²SCAN relaxed the cells to zero pressure, though a cube keeps a shear stress of about 1 GPa, and aged them: it put a vacancy (neutral, and +2) or a proton at each O, or a hydride beside each metal atom, relaxed, undid that and relaxed again, and kept any form that was over 0.04 eV lower with no O–O or metal–metal bond. A wider search can still find lower ones. A sputtered or ALD film isn't made so, and its structure may differ.", "known_errors": "An initial-state shift can have the wrong sign beside a defect: in our first 450 or so defects, r²SCAN's hole added 0.4 to 1.0 eV at a hydroxyl, and took 0.3 to 1.0 eV from a metal with trapped electrons, 0.2 ± 0.1 from a hydride's metal and 0.1 ± 0.2 from an O beside a vacancy. Beside a charged defect that was alone, with no free carriers, the shifts would be roughly 0.2 eV higher for each positive charge and lower for each negative one, which can be 100% of them, and that isn't added. The few drawn atoms leave the zero of the shifts with a hole unsure by about 0.04 eV, or 8% of a shift of 0.5 eV. In five defects' cells, a cutoff of 600 eV or four k-points moved r²SCAN's shifts by at most 0.01 eV, or 2% of their mean size. Between gases, such shifts were within about 5% of those of PySCF with all electrons, though each metal had only two or three gases. No larger cell was tried, and no second code has repeated a film.", "lab_check": "Against hydroxyls' measured O 1s shifts in eight crystalline hydroxides and oxyhydroxides, r²SCAN's were 14% (0.16 eV) off on average, mostly too small, which passes our bar of 25%. LAK's and HSE06's were 12% off. In amorphous InGaZnO₄, ZnGa₂O₄ and ZnAl₂O₄, seven separations of O 1s from a metal's line, less the same in that metal's own oxide, were 92% (0.23 eV) off in r²SCAN, which misses that bar, though the sources themselves scatter by 0.1 to 0.3 eV. The shifts of metal–metal bonds in GaSe and InSe had the right sign and were 33% too small, but are too few for a test. No shift at a vacancy or a hydride was checked.", "series": "XPS shifts: oxygen vacancies in amorphous InGaZnO₄ of low density (5.24 g/cm³)", "cell": {"name": "cell 4, site 157", "atoms_with_no_defect": "In24 Ga24 Zn24 O96", "side_Å": 13.5, "film's_density_g/cm³": 5.24}, "charge": "+2", "metals_about_the_vacant_site_in_the_perfect_film": "GaZn3", "atoms_within_4_Å_of_the_defect_or_described_below,_by_their_numbers_in_this_cell,_xyz_in_Å": "the vacant site: 0.00 0.00 0.00; Zn 58: -1.59 -0.56 -0.53; O 145: -0.41 -1.85 0.37; Ga 36: 0.84 -1.58 -0.98; O 141: -0.37 -0.63 -2.03; O 74: 2.44 -0.70 -0.84; Zn 64: 0.82 2.63 -0.08; Zn 55: 0.66 0.70 2.61; O 159: -0.95 -0.18 2.62; O 130: -3.04 0.15 0.31; O 162: 0.65 2.59 1.80; In 23: -0.89 -2.27 2.55; O 88: 2.48 0.80 2.50; O 103: -0.51 3.39 -1.17; O 85: -2.03 2.85 1.12; In 3: 2.98 0.95 -1.95; O 158: 2.28 2.66 -1.19; Ga 43: -3.06 1.38 1.71; O 150: 1.17 -3.39 -1.43", "about_this_form": ["The film doesn't go back once this defect is undone, so its changes include a lasting rearrangement."], "atoms": [{"line": "O 1s of atom 159", "is": "the most changed O within 4 Å", "neighbours_(and_how_many_O_each_metal_has)": "Zn at 1.84 Å (4 O), In at 2.09 Å (5 O), In at 2.14 Å (5 O)", "from_the_defect_Å": 2.79, "in_the_perfect_film": "Zn at 1.91 Å (4 O), In at 2.10 Å (5 O), Zn at 2.10 Å (4 O), In at 2.22 Å (5 O)", "moved_from_there_Å": 0.39, "initial-state_shift_in_r²SCAN_eV": -0.16, "of_which_the_change_from_the_perfect_film_eV": -0.34, "shift_with_the_hole_eV": {"r²SCAN": -0.3, "LAK": -0.34, "HSE06": -0.3}}, {"line": "Zn 2p of atom 58", "is": "the most changed metal within 4 Å", "neighbours": "O at 1.82, 1.94 and 1.97 Å; nearest metal Ga at 2.67 Å", "from_the_defect_Å": 1.77, "in_the_perfect_film": "O at 1.85, 1.90, 2.06 and 2.10 Å; nearest metal Zn at 2.93 Å", "moved_from_there_Å": 1.3, "initial-state_shift_in_r²SCAN_eV": 0.67, "of_which_the_change_from_the_perfect_film_eV": 0.75, "shift_with_the_hole_eV": {"r²SCAN": 0.64, "LAK": 0.61, "HSE06": 0.68}}], "other_atoms_within_4_Å": {"columns": "the atom (and its neighbours), its distance from the defect in Å, its initial-state shift in r²SCAN, and the change in that from the perfect film, in eV", "rows": ["O 145 (InGaZn2) 1.93 -0.31 0.02", "Ga 36 (4 O) 2.05 0.21 -0.06", "O 141 (InGaZn, was InGa2) 2.16 0.06 -0.20", "O 74 (In2Ga) 2.67 0.30 0.18", "Zn 64 (3 O, was 4 O) 2.76 0.48 0.72", "Zn 55 (4 O) 2.78 0.37 0.22", "O 130 (GaZn2) 3.06 -0.02 0.30", "O 162 (GaZn3) 3.22 0.35 0.34", "In 23 (5 O) 3.52 -0.23 -0.19", "O 88 (InZn2) 3.61 -0.72 0.03", "O 103 (InGaZn) 3.63 -0.35 0.02", "O 85 (Ga3) 3.68 0.25 -0.09", "In 3 (5 O) 3.68 0.07 0.06", "O 158 (InZn2) 3.70 -0.43 0.16", "Ga 43 (4 O) 3.77 0.07 0.11", "O 150 (Ga2Zn2) 3.87 0.70 0.23"]}, "initial-state_shifts_in_r²SCAN_of_the_cell's_95_O": {"mean_change_from_the_perfect_film_of_the_11_within_4_Å_eV": 0.06, "greatest_eV": {"here": 0.9, "at_the_same_sites_in_the_perfect_film": 0.77}, "number_over_+0.8_eV": {"here": 1, "at_the_same_sites_in_the_perfect_film": 0}}, "rough_addition_to_the_shifts_beside_the_defect_if_it_were_alone,_with_no_background_or_free_carriers,_as_a_point_charge_in_the_film's_calculated_static_permittivity_eV": 0.49, "mean_seconds_for_one_hole_on_16_vCPUs,_with_the_last_two_starting_from_r²SCAN's_orbitals": {"the start in PBEsol": 216, "r²SCAN": 388, "LAK": 500, "HSE06": 2106}, "run_times": ["r²SCAN ground state, with core levels and field gradients, in VASP, 2 runs (167 to 168 atoms): 655 to 833 s each on 16 vCPUs (AMD EPYC).", "single points with a core hole in r²SCAN, then LAK, then HSE06, in VASP, 2 runs (167 atoms): 2,863 to 3,557 s each on 16 vCPUs (AMD EPYC, Intel Xeon).", "LAK ground state, with core levels and field gradients, in VASP (167 atoms): 732 s on 16 vCPUs (Intel Xeon).", "HSE06 ground state, with core levels and field gradients, in VASP (167 atoms): 2,757 s on 16 vCPUs (Intel Xeon)."]}